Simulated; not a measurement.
{"formula": "Li3Ba2NbN4", "space_group": "C2/c", "property": "surface energy and band edges", "of": {"face": "(1 0 -1)", "termination": "Ba, with N at 0.42 Å beneath it as cut"}, "method": {"name": "r²SCAN on a slab, with HSE06 for the band edges that are marked so", "program": "dft", "known_error": "In our tests on ten faces, ionisation energies were on average 0.4 eV off in HSE06 and 0.8 in r²SCAN, and up to 1.1 and 1.7 too low (MgO), and seven faces' affinities 0.3 and 0.4 eV off on average, and up to 0.9 and 1.2; the surface energy is untested."}, "notes": ["The cut breaks 24.9 Ba–N (2.78 to 3.37 Å) and 6.2 Li–N (2.11 Å) bonds per nm², for the two new faces together.", "The slab is bare and stoichiometric. A learned potential (PET-OMat) chose its cut and starting positions, from which r²SCAN relaxed it, with its middle held. A reconstruction may have been missed.", "The remaining notes are on the crystal's structure and ground state.", "The gap in r²SCAN is typically 20 to 30% too narrow, by our tests."], "caution": "Some of these results are doubtful; see the notes after them.", "structure": {"cell": {"a": 11.245, "b": 5.653, "c": 11.049, "beta": 118.75}, "sites": [["Li", "4e", 0, 0.1145, 0.25], ["Li", "8f", 0.1777, 0.2077, 0.544], ["Ba", "8f", 0.1518, 0.2821, 0.1113], ["Nb", "4e", 0, 0.6357, 0.25], ["N", "8f", 0.0777, 0.1611, 0.6624], ["N", "8f", 0.1376, 0.4282, 0.3873]], "relaxed_in": "r²SCAN", "starting_structure": "a calculated one from the Materials Project", "slab": {"atoms": 100, "thickness_A": 24.0, "surface_cell": {"a": 5.65, "b": 11.36, "gamma": 90.0}}}, "values": {"surface_energy_J_per_m2": 0.62, "ionisation_energy_eV": 1.99, "electron_affinity_eV": -0.84, "ionisation_energy_hse06_eV": 2.32, "electron_affinity_hse06_eV": -1.1, "tensile_surface_stress_averaged_over_directions_N_per_m": 2.0, "outer_atoms_move_out_from_slab_middle_A": {"Ba": -0.1}}, "ground_state": {"method": "r²SCAN", "program": "dft", "energy_above_hull_meV_per_atom": 4, "magnetic_order": "none"}, "notes_on_the_results": {"notes": ["Relaxing forms new Li–N bonds of 2.02 Å in place of severed ones.", "It moves Li atoms by up to 1.1 Å, so the values are of a face that has rearranged, and may no longer end as it was cut.", "The slab's lowest empty level lies 1.5 eV below the crystal's conduction band. It isn't counted as a state of the face, since it is bound by under 0.7 eV, if at all, and so probably spreads into the vacuum."]}, "run_times": {"this_property": ["The learned potential PET-OMat, first guess at the structure, which DFT may not use (20 atoms): 11 s on 4 vCPUs (AMD EPYC).", "The learned potential PET-OMat, screening and relaxations of candidate slabs, 3 runs (at most 128 atoms): from 2.3 min (1 face) to 15 min (15 faces) on 16 vCPUs (AMD EPYC), summing to 22 min.", "r²SCAN relaxation in a fixed cell, 6 runs (cell with vacuum): from 20 s (40 atoms, 9 k-points, 7 steps) to 63 s (100 atoms, 6 k-points, 7 steps) on 16 vCPUs (AMD EPYC), summing to 4.0 min.", "r²SCAN single point, 8 runs (cell with vacuum): from 15 s (60 atoms, 6 k-points) to 52 s (100 atoms, 8 k-points) on 16 vCPUs (AMD EPYC), summing to 3.8 min.", "r²SCAN single point, 4 runs: from 11 s (20 atoms, 40 k-points) to 18 s (40 atoms, 6 k-points, cell with vacuum) on 4 vCPUs (AMD EPYC), summing to 54 s.", "r²SCAN single point with band energies, 3 runs (cell with vacuum): from 77 s (60 atoms, 16 k-points, bands at 29 k-points) to 85 s (100 atoms, 8 k-points, bands at 18 k-points) on 16 vCPUs (AMD EPYC), summing to 4.1 min.", "r²SCAN single point with band energies, 2 runs (20 atoms, bands at 1 k-point): 9 s (30 k-points) and 9 s (24 k-points) on 4 vCPUs (AMD EPYC).", "HSE06 single point with band energies (20 atoms, 30 k-points, bands at 5 k-points): 21 s on 16 vCPUs (AMD EPYC).", "HSE06 single point, 3 runs (6 k-points, cell with vacuum): from 46 s (40 atoms) to 2.0 min (60 atoms) on 16 vCPUs (AMD EPYC), summing to 4.5 min.", "Together these used 10 vCPU-hours.", "These runs were for 3 cuts of its faces together."]}}